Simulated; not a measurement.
{"formula": "SrCaSi", "space_group": "P-62m", "property": "Bader charges", "method": {"name": "r²SCAN, with Bader's analysis of the density", "program": "our DFT code", "known_error": "In our tests on over 100 crystals, our DFT code's and VASP's mean charges of an element differed by 0.01 e in the median, and by about 0.3 e at most, in perchlorates, where our DFT code's match a calculation with all the electrons."}, "notes": ["Sites are numbered by element in the order of the structure's list, and are given only where an element's atoms differ by 0.05 e or more.", "A Bader charge is not an oxidation state: in a salt it's usually smaller, and in an alloy it also counts how the atoms share the space.", "Our own script averages the atoms' charges, and gives any maximum of the density on a bond between two like atoms of a non-metal or metalloid to those atoms.", "Electrons between the atoms, as in an electride, count as an atom's unless the density has a maximum there."], "caution": "The crystal's structure or ground state is in some doubt; see the notes after the results.", "structure": {"cell": {"a": 8.069, "c": 4.841}, "sites": [["Sr", "3f", 0.4188, 0, 0], ["Ca", "3g", 0.7434, 0, 0.5], ["Si", "1a", 0, 0, 0], ["Si", "2d", "1/3", "2/3", 0.5]], "relaxed_in": "r²SCAN", "starting_structure": "a calculated one from the Open Quantum Materials Database"}, "values": {"mean_charges_e": {"Sr": 1.3, "Ca": 1.28, "Si": -2.58}, "charges_of_unlike_sites_e": {"Si1": -2.67, "Si2": -2.54}, "mean_basin_volumes_Å3": {"Sr": 22.6, "Ca": 16.8, "Si": 51.6}}, "ground_state": {"method": "r²SCAN", "program": "our DFT code", "energy_above_hull_meV_per_atom": 41, "magnetic_order": "none"}, "notes_on_the_results": {"notes": ["The remaining notes are on the crystal's structure and ground state.", "The crystal lies 41 meV per atom above another structure of this formula, a measured one (COD 1528697) in space group Pnma.", "The ground state's bands, in r²SCAN, touch or overlap only slightly, and that functional can close a real gap."]}, "run_times": {"this_property": ["Our DFT code, r²SCAN single point with Bader charges (9 atoms, 360 k-points): 16 s on 4 vCPUs (AMD EPYC)."]}}